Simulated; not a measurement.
{"formula": "Ni2PdPt", "space_group": "Pmmm", "property": "plasma frequency and Fermi velocity", "method": {"name": "r²SCAN", "program": "The DFT code and BoltzTraP2 26.3.1", "known_error": "In our tests on 28 metals, its plasma frequencies missed the measured ones by 13% in the median and were mostly too high, most of all in the magnets Fe and FeSn, at 1.7 and 2.6 times the measured."}, "notes": ["BoltzTraP2 interpolated the bands from 1558 irreducible k-points. The sums over the Fermi surface are at 300 K, without spin–orbit coupling. The plasma frequency is Drude's, unscreened. All electrons are taken to have one mean free path λ, which isn't calculated. Correlations that make electrons heavier are left out.", "These are the figures of the magnetic order that is given, and can change much with that order.", "The remaining notes are on the crystal's structure and ground state.", "r²SCAN can give a metal moments that are too large, or that the real one lacks, and can choose the wrong order."], "values": {"plasma_frequency_eV": 6.35, "rms_fermi_velocity_1e5_m_per_s": 4.01, "resistivity_times_mean_free_path_1e-16_ohm_m2": 6.3, "lowest_plasma_frequency_eV": 5.95, "highest_plasma_frequency_eV": 6.75, "resistivity_times_mean_free_path_along_best_axis_1e-16_ohm_m2": 5.53, "resistivity_times_mean_free_path_along_worst_axis_1e-16_ohm_m2": 7.18, "spin_polarisation_of_current_percent": 21}, "structure": {"cell": {"a": 2.696, "b": 3.568, "c": 5.411}, "sites": [["Ni", "2q", 0, 0, 0.2532], ["Pd", "1f", 0.5, 0.5, 0], ["Pt", "1h", 0.5, 0.5, 0.5]], "relaxed_in": "r²SCAN", "starting_structure": "a calculated one from the Alexandria database"}, "ground_state": {"method": "r²SCAN", "program": "dft", "energy_above_hull_meV_per_atom": 27, "magnetic_order": "ferromagnetic"}, "notes_on_the_results": {"notes": ["The plasma frequency is 6.75 eV along a, 6.32 along c and 5.95 along b, with a root mean square of 6.35.", "The resistivity times λ is 5.53 × 10⁻¹⁶ Ω m² along a, 6.40 along c and 7.18 along b, with a harmonic mean of 6.30.", "The mean plasma frequency is 4.95 eV for the majority spin and 3.98 eV for the minority spin, which add in squares. In these sums the two spins have 0.18 and 1.07 states per eV and atom, with root-mean-square velocities of 8.34 and 2.71 × 10⁵ m/s. With one relaxation time, the current's spin polarisation is 21%, in favour of the majority spin.", "The remaining notes are on the crystal's structure and ground state.", "The crystal's relaxation began in space group P4/mmm with 4 atoms in the primitive cell, and didn't keep that symmetry."]}, "run_times": {"this_property": ["r²SCAN single point with band energies, 6 runs (4 atoms, 3,978 k-points, spin-polarised): from 14 s (bands at 320 k-points) to 44 s (bands at 779 k-points) on 16 vCPUs, summing to 3.0 min.", "BoltzTraP2, band interpolation and Boltzmann transport, 3 runs (4 atoms): from 24 s (15 bands, 230 irreducible k-points) to 33 s (16 bands, 1,558 irreducible k-points) on 4 vCPUs (AMD EPYC), summing to 88 s.", "Together these used 53 vCPU-minutes."]}}